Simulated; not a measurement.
{"formula": "MnAg2Au", "space_group": "Pmm2", "property": "Bader charges", "method": {"name": "r²SCAN, with Bader's analysis of the density", "program": "our DFT code", "known_error": "In our tests on over 100 crystals, our DFT code's and VASP's mean charges of an element differed by 0.01 e in the median, and by about 0.3 e at most, in perchlorates, where our DFT code's match a calculation with all the electrons."}, "notes": ["Sites are numbered by element in the order of the structure's list, and are given only where an element's atoms differ by 0.05 e or more.", "A Bader charge is not an oxidation state: in a salt it's usually smaller, and in an alloy it also counts how the atoms share the space.", "Our own script averages the atoms' charges, and gives any maximum of the density on a bond between two like atoms of a non-metal or metalloid to those atoms.", "Electrons between the atoms, as in an electride, count as an atom's unless the density has a maximum there.", "The values leave out spin–orbit coupling.", "The remaining notes are on the crystal's structure and ground state.", "r²SCAN can give a metal moments that are too large, or that the real one lacks, and can choose the wrong order."], "structure": {"cell": {"a": 3.143, "b": 3.57, "c": 6.066}, "sites": [["Mn", "1a", 0, 0, 0], ["Ag", "1a", 0, 0, 0.4933], ["Ag", "1d", 0.5, 0.5, 0.7445], ["Au", "1d", 0.5, 0.5, 0.2249]], "relaxed_in": "r²SCAN", "starting_structure": "a calculated one from the Alexandria database"}, "values": {"mean_charges_e": {"Mn": 0.92, "Ag": -0.11, "Au": -0.69}, "charges_of_unlike_sites_e": {"Ag1": 0.01, "Ag2": -0.23}, "mean_basin_volumes_Å3": {"Mn": 12.0, "Ag": 17.6, "Au": 20.9}}, "ground_state": {"method": "r²SCAN", "program": "our DFT code", "energy_above_hull_meV_per_atom": 82, "magnetic_order": "antiferromagnetic"}, "run_times": {"this_property": ["Our DFT code, r²SCAN single point with Bader charges (8 atoms, 1,560 k-points, spin-polarised): 1.9 min on 16 vCPUs (Intel Xeon)."]}}